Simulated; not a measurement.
{"material": "amorphous Be₀.₅Si₀.₅O₁.₂₉N₀.₁₄ on Si", "family": "amorphous insulators on silicon, germanium and other cubic channels", "design": {"channel": "Si", "host": "Be", "guest": "Si", "share": 0.5, "nitrogen": 0.1}, "what": "band alignment of amorphous Be₀.₅Si₀.₅O₁.₂₉N₀.₁₄ and Si(001), as the mean of 10 stacks", "method": "A stack is periodic, with two abrupt interfaces on Si(001), and has no native oxide, interlayer, hydrogen or fixed charge. The insulator has just enough extra anions to take the electrons of the faces' cut bonds. The insulator was melted and quenched between the faces by the learned potential PET-MAD, with every mass set to 25 u, under restraints that keep the channel whole, its back bonds free of anions, the anions apart and the film unpolarised. Then r²SCAN relaxed it for up to about eight steps at one k-point, with the channel's inner planes held, and lined up the two sides by the potentials at their atoms. The insulator's edges are medians over 6 cells of the glass alone, which PET-MAD quenched and r²SCAN relaxed. They are from PBE0 with 1/ε∞ of exact exchange, in one snapshot of PET-MAD's zero-point and 300 K vibrations. The channel's edges are HSE06's at r²SCAN's lattice, with the valence edge raised as spin–orbit coupling raises r²SCAN's. The code is our DFT code, but for the channel's lattice and spin–orbit shift and the glass's ε∞, which are VASP's. The optical permittivity is from r²SCAN in VASP.", "check_against_measurements": {"summary": "This method failed its check, against internal photoemission from one group on 12 channels and photoemission from seven groups on silicon. Between channels, a change in the insulator's conduction edge over the channel's valence edge was 0.68 eV off (root mean square), where 0.5 was allowed and predicting no change gives 0.70. A change of insulator was 0.69 eV off for electrons, against 0.64, and 0.87 for holes, against 0.92. Without silica, both were about twice as far off as predicting no change. Against internal photoemission, the conduction edges of insulators other than silica lay 0.5 eV too low on silicon, on average, and 0.5 eV too high on germanium. Barriers for holes were 0.7 eV too high on average, and Al₂O₃'s and HfO₂'s on silicon 0.9 to 2.3 eV too high. Nine of the alloy channels weren't compared, SiGe among them. The channel's gap, which the barrier for electrons subtracts, is unchecked, as are the density, the permittivity and the bonds.", "properties": {}}, "caveats": ["The potential feels no long-range field, and it sets where the ions near the interface end up, and so the interface's dipole. Melting eight pairs again in r²SCAN moved their mean barriers by up to 0.7 eV, and the standard errors leave that out.", "A stack has a gap if r²SCAN gives it over 0.3 eV at its one k-point. The others are averaged in, and the mean is unsound if they are the majority.", "By our own rule, a cell is partly crystallised if its cations' strongest Bragg peak is over half a perfect crystal's. Glassy ones have 0.15 to 0.4 of it, and some lie between.", "The hybrid's gaps of these glasses can miss those of real films by about 2 eV either way. Silica's is 9.9 eV against a measured 8.9 (Afanas'ev and Stesmans, 2000)."], "against_photoemission": "This very pair wasn't compared. In the check's Si₀.₆Hf₀.₄O₂ on Si, the insulator's conduction edge over the channel's valence edge is 0.28 eV above one group's measured value, and the barrier for holes is 1.22 eV above one group's measured value. In the check's SiO₂ on Si, the insulator's conduction edge over the channel's valence edge is 0.11 eV below the median of 3 series of measurements (whose values span 0.2 eV), and the barrier for holes is 1.13 eV above the median of 5 series of measurements (whose values span 0.5 eV). Nitrogen moves the valence edge, and this design may miss by another amount.", "percent_of_stacks_with_a_gap": 90.0, "channel_gap_ev": 1.117, "values": {"electron_barrier_ev": 2.54, "hole_barrier_ev": 4.624, "insulator_gap_ev": 8.281, "density_g_cm3": 2.327, "optical_permittivity": 2.439}, "standard_errors_of_sampling": {"electron_barrier_ev": 0.255, "hole_barrier_ev": 0.276, "insulator_gap_ev": 0.141, "density_g_cm3": 0.046, "optical_permittivity": 0.039}, "standard_deviation_between_stacks_ev": 0.791, "with_the_glass_edges_from": {"r2scan": {"electron_barrier_ev": 1.601, "hole_barrier_ev": 2.403}, "hse06": {"electron_barrier_ev": 1.875, "hole_barrier_ev": 3.236}, "dielectric_dependent_pbe0_at_rest": {"electron_barrier_ev": 2.721, "hole_barrier_ev": 4.639}}, "partly_crystallised_but_counted_with_the_rest": {"stacks": "0 of 10", "cells_of_the_glass": "0 of 6"}, "definitions": "The barrier for holes is the channel's valence edge less the insulator's, and that for electrons is the insulator's conduction edge less the channel's. By our own rule, the glass's valence edge passes over one filled level for every 20 anions, which in oxides usually puts it 0.2 to 0.7 eV under the highest, and with nitrogen can put it further. Its conduction edge passes over up to as many empty levels that are spread over fewer than ten atoms.", "run_times": ["r²SCAN and HSE06 on the channel's crystal in our DFT code (8 atoms): 26 s on 16 vCPUs (Intel Xeon).", "melt, quench and vibrations of the glass with PET-MAD, 6 runs (131 atoms): 1,897 to 3,023 s each on 4 vCPUs (AMD EPYC, Intel Xeon).", "r²SCAN relaxation of the glass in our DFT code, 6 runs (131 atoms): 101 to 487 s each on 16 vCPUs (AMD EPYC, Intel Xeon).", "levels of the glass in our DFT code, once with HSE06 and twice with dielectric-dependent PBE0, 6 runs (131 atoms): 268 to 465 s each on 16 vCPUs (AMD EPYC, Intel Xeon).", "melt and quench of the insulator on the channel with PET-MAD, 10 runs (249 atoms): 627 to 3,431 s each on 16 vCPUs (AMD EPYC, Intel Xeon).", "r²SCAN relaxation of the stack in our DFT code, 10 runs (249 atoms): 78 to 271 s each on 16 vCPUs (AMD EPYC, Intel Xeon)."]}